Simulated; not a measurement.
{"formula": "Ba8RhPd2Ag", "space_group": "P2/m", "property": "orbital make-up of the electronic states", "method": {"name": "r²SCAN, with Löwdin's projections of the states", "program": "our DFT code", "known_error": "In our tests on 61 crystals, our DFT code and VASP agreed within 0.05 eV on a centre and 1 point on a share nine times in ten, but another choice of orbitals often changes a share by 10 to 60% of itself, and typically moves a centre by 0.1 eV, or by 0.3 for an early metal's d and 0.7 for a metal's p."}, "notes": ["Our DFT code projects the states on free atoms' orbitals, made orthogonal by Löwdin's method, and our own script averages over energy, so counts and shares are approximate.", "A shell's centre is the mean energy of the middle 80% of its filled states, over all its element's atoms, and its marks are the means around their 10% and 90% points. Its count includes its share of the bonds, so a formally empty shell has one too.", "Energies are from the Fermi level, and states are counted down to −12 eV, or −17 for Ba 5p. A shell may have gaps between its marks, so its centre is a mean and needn't be a level. Weight in a distant band can pull a mark far out, and the centre too.", "Densities of states are of both spins, and are converged to about 5%, except beside narrow peaks and in dips. Those at the Fermi level are averaged over about 0.1 eV, so beside a steep edge they take in its tail.", "The rest of the states lies in shells that aren't named, such as most elements' outer s, or in no orbital, as between the atoms. Most metals' empty p shells aren't projected on, so their neighbours' counts and shares take in part of that weight.", "The empty d shell of Ba is projected on for the shares, and not for the counts.", "The d shell of Ba is wide enough to take in part of the neighbours' states, so its weight at the Fermi level can be too high.", "These states are calculated without spin–orbit coupling, which would split Ba 5p."], "structure": {"cell": {"a": 7.577, "b": 9.398, "c": 7.65, "beta": 90.47}, "sites": [["Ba", "2m", 0.2722, 0, 0.694], ["Ba", "2n", 0.2936, 0.5, 0.6724], ["Ba", "4o", 0.2185, 0.232, 0.1848], ["Rh", "1a", 0, 0, 0], ["Pd", "2l", 0.5, 0.2442, 0.5], ["Ag", "1b", 0, 0.5, 0]], "relaxed_in": "r²SCAN", "starting_structure": "a calculated one from the Alexandria database"}, "values": {"filled_shells": {"Ba 5p": {"electrons_per_atom": 6.0, "centre_eV": -14.22, "lower_mark_eV": -14.5, "upper_mark_eV": -14.0}, "Rh 4d": {"electrons_per_atom": 9.1, "centre_eV": -1.7, "lower_mark_eV": -1.9, "upper_mark_eV": -1.4}, "Pd 4d": {"electrons_per_atom": 9.7, "centre_eV": -2.8, "lower_mark_eV": -2.9, "upper_mark_eV": -2.7}, "Ag 4d": {"electrons_per_atom": 9.9, "centre_eV": -5.18, "lower_mark_eV": -5.2, "upper_mark_eV": -5.1}}, "states_at_the_fermi_level_per_eV_per_atom": 0.33, "mean_states_per_eV_per_atom_in_ranges_from_the_fermi_level": {"−1.5 to 0 eV": 0.61, "−0.3 to 0 eV": 0.42, "0 to 0.3 eV": 0.39, "0 to 1.5 eV": 1.26}, "shares_at_the_fermi_level_percent": {"Ba 5d": 64, "Rh 4d": 2, "Pd 4d": 1, "the rest": 33}, "states_at_the_fermi_level_per_eV_per_atom_of_its_element": {"Ba 5d": 0.32, "Rh 4d": 0.08, "Pd 4d": 0.026, "Ag 4d": 0.007}}, "ground_state": {"method": "r²SCAN", "program": "our DFT code", "energy_above_hull_meV_per_atom": 16, "magnetic_order": "none"}, "notes_on_the_results": {"notes": ["Within 1.5 eV of the Fermi level the density of states, per eV and atom and averaged over about 0.1 eV, is highest (2.07) at +1.20 eV. Within 1.5 eV of the Fermi level it is lowest (0.12) at −1.05 eV."]}, "run_times": {"this_property": ["Our DFT code, r²SCAN single point with density of states, 2 runs (12 atoms, 100 k-points, 567-point k-mesh for the density of states): 64 to 83 s each on 16 vCPUs (AMD EPYC).", "Of these, the runs added for the analysis of the shells (methods run: r²SCAN) used 17 vCPU-minutes.", "Of these, the runs added for the analysis of the Fermi level (methods run: r²SCAN) used 22 vCPU-minutes.", "A calculation may also rest on runs that weren't added for it."]}}